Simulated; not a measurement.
{"series": "Pairs of a vacancy of Zn with a defect on a site of Zn in zinc-blende ZnSe, at the charge -1", "what_changes": "the partner", "about": "These values are gathered from the members' own records, and the series may have further members that aren't given here. A pair of members is compared in the methods that have both. The methods disagree on it if two put it in opposite orders, each by more than any stated margin, and it's otherwise too close to tell if one is within that margin. Signs are counted likewise. A percentage is null where the mean size is within the margin. Agreement between methods doesn't show that they're right.", "quantities": [{"quantity": "the relaxation volume with the Fermi level tied to the valence band's edge, in Å³", "methods_and_checks": ["Plane-wave PAW DFT, from supercells' stresses, with each method on its own lattice. Against measurements, and as a share of their mean size, HSE06 missed the volumes of 12 dopants in Si, Ge, GaAs and diamond by 20% on average, the pressure shifts of 16 levels in Si, Ge, GaAs and InP by 19%, and the traceless dipoles of 6 defects in Si and diamond by 26%, with every clear sign right. Most of those levels' shifts are largely the band's own. No other host was checked, and so no oxide or nitride."], "members": [{"member": "Al on a site of Zn", "HSE06": -11.9, "DD-r²SCAN": -11.8, "r²SCAN": -12.0}, {"member": "In on a site of Zn", "HSE06": -1.7, "DD-r²SCAN": -1.7, "r²SCAN": -1.8, "HSEsol": -3.8}, {"member": "Li on a site of Zn", "HSE06": -2.8, "DD-r²SCAN": -4.0, "r²SCAN": -4.9}], "agreement": {"margin": 0.7, "all methods": {"on_each_member's_sign": {"agree": 3, "disagree": 0}, "on_each_pair's_order": {"agree": 3, "disagree": 0}}, "DD-r²SCAN against HSE06": {"on_each_member's_sign": {"agree": 3, "disagree": 0}, "on_each_pair's_order": {"agree": 3, "disagree": 0}, "mean_difference": -0.367, "mean_absolute_difference_as_percent_of_the_mean_size": 7.9, "mean_absolute_difference_in_changes_between_members_as_percent_of_their_mean_size": 12.7}, "r²SCAN against HSE06": {"on_each_member's_sign": {"agree": 3, "disagree": 0}, "on_each_pair's_order": {"agree": 3, "disagree": 0}, "mean_difference": -0.767, "mean_absolute_difference_as_percent_of_the_mean_size": 14.0, "mean_absolute_difference_in_changes_between_members_as_percent_of_their_mean_size": 19.6}}}]}